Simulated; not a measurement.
{"formula": "LaMgRu", "space_group": "C2/m", "property": "plasma frequency and Fermi velocity", "method": {"name": "r²SCAN", "program": "The DFT code and BoltzTraP2 26.3.1", "known_error": "In our tests on 28 metals, its plasma frequencies missed the measured ones by 13% in the median and were mostly too high, most of all in the magnets Fe and FeSn, at 1.7 and 2.6 times the measured."}, "notes": ["BoltzTraP2 interpolated the bands from 1150 irreducible k-points. The sums over the Fermi surface are at 300 K, without spin–orbit coupling. The plasma frequency is Drude's, unscreened. All electrons are taken to have one mean free path λ, which isn't calculated. Correlations that make electrons heavier are left out."], "values": {"plasma_frequency_eV": 3.06, "rms_fermi_velocity_1e5_m_per_s": 4.31, "resistivity_times_mean_free_path_1e-16_ohm_m2": 24.0, "lowest_plasma_frequency_eV": 2.32, "highest_plasma_frequency_eV": 3.83, "resistivity_times_mean_free_path_along_best_axis_1e-16_ohm_m2": 16.2, "resistivity_times_mean_free_path_along_worst_axis_1e-16_ohm_m2": 37.3}, "structure": {"cell": {"a": 10.138, "b": 4.629, "c": 7.233, "beta": 124.89}, "sites": [["La", "4i", 0.091, 0, 0.3261], ["Mg", "4i", 0.3021, 0, 0.9245], ["Ru", "4i", 0.3506, 0, 0.3511]], "relaxed_in": "r²SCAN", "starting_structure": "a calculated one from the Alexandria database"}, "ground_state": {"method": "r²SCAN", "program": "dft", "energy_above_hull_meV_per_atom": 42, "magnetic_order": "none"}, "notes_on_the_results": {"notes": ["The plasma frequency is 3.83 eV at 4° from a, 2.84 along b and 2.32 at 4° from the normal to the ab plane, with a root mean square of 3.06. On their own k-mesh, these sums have 0.45 states per eV and atom at the Fermi level.", "The resistivity times λ is 16.2 × 10⁻¹⁶ Ω m² at 3° from a, 27.6 along b and 37.3 at 3° from the normal to the ab plane, with a harmonic mean of 24.0.", "The remaining notes are on the crystal's structure and ground state.", "The crystal lies 42 meV per atom above another structure of this formula, one from OQMD in space group Cmce."]}, "run_times": {"this_property": ["r²SCAN single point with band energies, 5 runs (6 atoms, 360 k-points): from 8 s (bands at 157 k-points) to 17 s (bands at 1,150 k-points) on 16 vCPUs (AMD EPYC), summing to 56 s.", "BoltzTraP2, band interpolation and Boltzmann transport, 3 runs (6 atoms, 4 bands): from 5 s (157 irreducible k-points) to 9 s (1,150 irreducible k-points) on 4 vCPUs (AMD EPYC), summing to 19 s.", "Together these used 16 vCPU-minutes."]}}